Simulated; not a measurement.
{"material": "amorphous Mg₀.₇Hf₀.₃O₁.₃ on SiGe", "family": "amorphous insulators on silicon, germanium and other cubic channels", "design": {"channel": "SiGe", "host": "Mg", "guest": "Hf", "share": 0.3, "nitrogen": 0}, "what": "one periodic stack of amorphous Mg₀.₇Hf₀.₃O₁.₃ and SiGe(001), with two interfaces", "formula": "Hf18Mg42Ge44O94Si44", "method": "A stack is periodic, with two abrupt interfaces on SiGe(001), and has no native oxide, interlayer, hydrogen or fixed charge. The insulator has just enough extra anions to take the electrons of the faces' cut bonds. The channel is an unstrained, ordered cell of eight atoms, and not a random alloy. The insulator was melted and quenched between the faces by the learned potential PET-MAD, with every mass set to 25 u, under restraints that keep the channel whole, its back bonds free of anions, the anions apart and the film unpolarised. Then r²SCAN relaxed it for up to about eight steps at one k-point, with the channel's inner planes held, and lined up the two sides by the potentials at their atoms. The insulator's edges are medians over 6 cells of the glass alone, which PET-MAD quenched and r²SCAN relaxed. They are from PBE0 with 1/ε∞ of exact exchange, in one snapshot of PET-MAD's zero-point and 300 K vibrations. The channel's edges are HSE06's at r²SCAN's lattice, with the valence edge raised as spin–orbit coupling raises r²SCAN's. The code is our DFT code, but for the channel's lattice and spin–orbit shift and the glass's ε∞, which are VASP's.", "check_against_measurements": {"summary": "This method failed its check, against internal photoemission from one group on 12 channels and photoemission from seven groups on silicon. Between channels, a change in the insulator's conduction edge over the channel's valence edge was 0.68 eV off (root mean square), where 0.5 was allowed and predicting no change gives 0.70. A change of insulator was 0.69 eV off for electrons, against 0.64, and 0.87 for holes, against 0.92. Without silica, both were about twice as far off as predicting no change. Against internal photoemission, the conduction edges of insulators other than silica lay 0.5 eV too low on silicon, on average, and 0.5 eV too high on germanium. Barriers for holes were 0.7 eV too high on average, and Al₂O₃'s and HfO₂'s on silicon 0.9 to 2.3 eV too high. Nine of the alloy channels weren't compared, SiGe among them. The channel's gap, which the barrier for electrons subtracts, is unchecked, as are the density, the permittivity and the bonds.", "properties": {}}, "caveats": ["The potential feels no long-range field, and it sets where the ions near the interface end up, and so the interface's dipole. Melting eight pairs again in r²SCAN moved their mean barriers by up to 0.7 eV, and the standard errors leave that out.", "A stack has a gap if r²SCAN gives it over 0.3 eV at its one k-point. The others are averaged in, and the mean is unsound if they are the majority.", "By our own rule, a cell is partly crystallised if its cations' strongest Bragg peak is over half a perfect crystal's. Glassy ones have 0.15 to 0.4 of it, and some lie between.", "The hybrid's gaps of these glasses can miss those of real films by about 2 eV either way. Silica's is 9.9 eV against a measured 8.9 (Afanas'ev and Stesmans, 2000)."], "this_stack": {"electron_barrier_ev": 1.916, "hole_barrier_ev": 3.201, "r2scan_gap_at_one_k_point_ev": 1.075}, "mean_of_all_stacks": {"electron_barrier_ev": 1.833, "hole_barrier_ev": 3.284, "percent_with_a_gap": 90.0}, "partly_crystallised": false, "strongest_bragg_peak_of_the_cations": 0.347, "mean_atom_of_the_channel_faces": {"bonds_to_insulator_anions": 2.062, "bonds_to_insulator_cations": 0.188, "bonds_along_the_face": 0.0, "share_with_under_four_bonds": 0.0}, "largest_force_left_ev_angstrom": 0.086, "quench_ps": 13.8, "structure_from_learned_potential": {"lattice_angstrom": [[11.106, 0.0, 0.0], [0.0, 11.106, 0.0], [0.0, 0.0, 31.329]], "sites_fractional": [["Si", 0.0364, 0.017, 0.4442], ["Ge", 0.2466, 0.2352, 0.4492], ["Si", 0.015, 0.5172, 0.4455], ["Ge", 0.2246, 0.7258, 0.4452], ["Si", 0.5266, 0.0159, 0.4469], ["Ge", 0.7378, 0.2416, 0.4427], ["Si", 0.5336, 0.5192, 0.4434], ["Ge", 0.7355, 0.7334, 0.4368], ["Si", 0.1267, 0.3771, 0.4034], ["Ge", 0.3879, 0.1248, 0.4024], ["Si", 0.124, 0.8731, 0.3985], ["Ge", 0.3833, 0.6225, 0.4021], ["Si", 0.6277, 0.3813, 0.3974], ["Ge", 0.8871, 0.1232, 0.4025], ["Si", 0.6186, 0.8798, 0.3983], ["Ge", 0.8866, 0.6221, 0.3972], ["Si", 0.0058, 0.2527, 0.3569], ["Ge", 0.253, 0.0024, 0.3563], ["Si", 0.0042, 0.7522, 0.3538], ["Ge", 0.2501, 0.5001, 0.3568], ["Si", 0.504, 0.2521, 0.3555], ["Ge", 0.7517, 0.0031, 0.356], ["Si", 0.4996, 0.7511, 0.3552], ["Ge", 0.7527, 0.5018, 0.3534], ["Si", 0.1223, 0.125, 0.3102], ["Ge", 0.3778, 0.375, 0.3102], ["Si", 0.1223, 0.625, 0.3102], ["Ge", 0.3778, 0.875, 0.3102], ["Si", 0.6223, 0.125, 0.3102], ["Ge", 0.8778, 0.375, 0.3102], ["Si", 0.6223, 0.625, 0.3102], ["Ge", 0.8778, 0.875, 0.3102], ["Si", 0.0027, 0.0, 0.2659], ["Ge", 0.2472, 0.25, 0.2659], ["Si", 0.0027, 0.5, 0.2659], ["Ge", 0.2472, 0.75, 0.2659], ["Si", 0.5027, 0.0, 0.2659], ["Ge", 0.7472, 0.25, 0.2659], ["Si", 0.5027, 0.5, 0.2659], ["Ge", 0.7472, 0.75, 0.2659], ["Si", 0.1223, 0.375, 0.2216], ["Ge", 0.3778, 0.125, 0.2216], ["Si", 0.1223, 0.875, 0.2216], ["Ge", 0.3778, 0.625, 0.2216], ["Si", 0.6223, 0.375, 0.2216], ["Ge", 0.8778, 0.125, 0.2216], ["Si", 0.6223, 0.875, 0.2216], ["Ge", 0.8778, 0.625, 0.2216], ["Si", 0.0027, 0.25, 0.1772], ["Ge", 0.2472, 0.0, 0.1772], ["Si", 0.0027, 0.75, 0.1772], ["Ge", 0.2472, 0.5, 0.1772], ["Si", 0.5027, 0.25, 0.1772], ["Ge", 0.7472, 0.0, 0.1772], ["Si", 0.5027, 0.75, 0.1772], ["Ge", 0.7472, 0.5, 0.1772], ["Si", 0.1223, 0.125, 0.1329], ["Ge", 0.3778, 0.375, 0.1329], ["Si", 0.1223, 0.625, 0.1329], ["Ge", 0.3778, 0.875, 0.1329], ["Si", 0.6223, 0.125, 0.1329], ["Ge", 0.8778, 0.375, 0.1329], ["Si", 0.6223, 0.625, 0.1329], ["Ge", 0.8778, 0.875, 0.1329], ["Si", 0.0045, 0.9986, 0.0861], ["Ge", 0.2482, 0.2471, 0.0872], ["Si", 0.9913, 0.5132, 0.0889], ["Ge", 0.2509, 0.7457, 0.0886], ["Si", 0.5104, 0.9955, 0.0909], ["Ge", 0.7493, 0.2465, 0.0857], ["Si", 0.505, 0.4991, 0.087], ["Ge", 0.7459, 0.7526, 0.0833], ["Si", 0.1042, 0.3787, 0.0501], ["Ge", 0.3961, 0.1202, 0.0463], ["Si", 0.1282, 0.869, 0.0432], ["Ge", 0.3868, 0.6301, 0.0429], ["Si", 0.6217, 0.3746, 0.0404], ["Ge", 0.881, 0.1182, 0.0387], ["Si", 0.6015, 0.8675, 0.0407], ["Ge", 0.8869, 0.6378, 0.0338], ["Si", 0.9802, 0.2794, 0.0005], ["Ge", 0.2853, 0.9721, 0.0047], ["Si", 0.0473, 0.7447, 0.9877], ["Ge", 0.228, 0.5069, 0.0082], ["Si", 0.5248, 0.2257, 0.9964], ["Ge", 0.7204, 0.0081, 0.9966], ["Si", 0.4645, 0.7465, 0.9802], ["Ge", 0.7615, 0.4847, 0.9924], ["O", 0.22, 0.9205, 0.8647], ["Hf", 0.245, 0.28, 0.6576], ["Mg", 0.5003, 0.7596, 0.6227], ["O", 0.0401, 0.7856, 0.5523], ["O", 0.704, 0.7708, 0.7881], ["O", 0.973, 0.9956, 0.5986], ["Mg", 0.5299, 0.1771, 0.9011], ["Mg", 0.9404, 0.6156, 0.7771], ["O", 0.7138, 0.9573, 0.6265], ["O", 0.0531, 0.4833, 0.7849], ["O", 0.4502, 0.6874, 0.795], ["O", 0.12, 0.3909, 0.8583], ["O", 0.9612, 0.6894, 0.8482], ["Mg", 0.2792, 0.9165, 0.6628], ["Mg", 0.0782, 0.1254, 0.5719], ["Mg", 0.4068, 0.8074, 0.7516], ["Mg", 0.0579, 0.8302, 0.6203], ["Mg", 0.033, 0.0759, 0.6589], ["Mg", 0.7871, 0.3088, 0.9201], ["O", 0.2289, 0.668, 0.8774], ["O", 0.1984, 0.4588, 0.6484], ["O", 0.9593, 0.9446, 0.8614], ["O", 0.1077, 0.9937, 0.7612], ["O", 0.943, 0.7031, 0.6383], ["Mg", 0.6861, 0.6613, 0.5287], ["Hf", 0.95, 0.3712, 0.8196], ["O", 0.9037, 0.3926, 0.8823], ["Mg", 0.6005, 0.679, 0.8305], ["Mg", 0.6508, 0.5228, 0.6035], ["O", 0.5624, 0.5056, 0.8348], ["O", 0.7095, 0.9607, 0.8499], ["O", 0.7816, 0.022, 0.5381], ["O", 0.3479, 0.5339, 0.7223], ["O", 0.012, 0.255, 0.5381], ["Mg", 0.6619, 0.1411, 0.5228], ["O", 0.6575, 0.68, 0.6471], ["O", 0.2397, 0.1504, 0.8069], ["Hf", 0.5409, 0.2319, 0.7206], ["O", 0.4978, 0.4382, 0.5806], ["Mg", 0.087, 0.788, 0.8811], ["O", 0.8215, 0.4998, 0.8092], ["Mg", 0.1527, 0.8987, 0.5246], ["Mg", 0.4929, 0.4982, 0.6817], ["O", 0.8126, 0.2518, 0.8001], ["Mg", 0.2742, 0.5885, 0.9291], ["Mg", 0.1451, 0.371, 0.5336], ["O", 0.1092, 0.6173, 0.4677], ["O", 0.9385, 0.4512, 0.4816], ["Mg", 0.1319, 0.7993, 0.7451], ["O", 0.2429, 0.0659, 0.9626], ["O", 0.2814, 0.2661, 0.5053], ["O", 0.2613, 0.5068, 0.5437], ["Mg", 0.9529, 0.5853, 0.6836], ["O", 0.7883, 0.7774, 0.4878], ["O", 0.8391, 0.0078, 0.7852], ["Mg", 0.8139, 0.0749, 0.5968], ["Mg", 0.1698, 0.5586, 0.83], ["O", 0.076, 0.2574, 0.962], ["Mg", 0.4087, 0.0984, 0.8094], ["Mg", 0.0467, 0.4102, 0.6197], ["Mg", 0.2802, 0.2967, 0.8414], ["O", 0.4502, 0.2531, 0.9529], ["Mg", 0.6217, 0.9391, 0.7811], ["O", 0.5949, 0.1575, 0.6593], ["O", 0.2845, 0.7962, 0.7095], ["Hf", 0.6133, 0.8848, 0.9008], ["Hf", 0.8553, 0.831, 0.8244], ["O", 0.4771, 0.4412, 0.4796], ["O", 0.2667, 0.7882, 0.4957], ["O", 0.69, 0.2252, 0.8755], ["O", 0.1409, 0.113, 0.4555], ["O", 0.3412, 0.2425, 0.6033], ["O", 0.2223, 0.7641, 0.6276], ["O", 0.2244, 0.1971, 0.8947], ["O", 0.7593, 0.2774, 0.4974], ["O", 0.4793, 0.9618, 0.4913], ["Mg", 0.4047, 0.3852, 0.5289], ["O", 0.777, 0.8561, 0.6969], ["Hf", 0.7972, 0.2985, 0.6594], ["O", 0.6265, 0.6258, 0.4629], ["O", 0.9147, 0.4273, 0.6589], ["O", 0.2172, 0.7369, 0.7968], ["O", 0.4165, 0.6125, 0.6417], ["O", 0.6357, 0.0756, 0.7374], ["Hf", 0.6905, 0.7134, 0.7262], ["O", 0.5929, 0.7762, 0.9551], ["O", 0.4838, 0.0072, 0.902], ["O", 0.0184, 0.478, 0.5635], ["Hf", 0.2208, 0.1278, 0.7428], ["O", 0.5222, 0.1939, 0.5549], ["O", 0.0911, 0.2329, 0.626], ["O", 0.8649, 0.3534, 0.9784], ["O", 0.5469, 0.3504, 0.7702], ["O", 0.5591, 0.8468, 0.725], ["O", 0.6277, 0.1202, 0.4592], ["O", 0.8809, 0.1443, 0.6858], ["Mg", 0.3509, 0.1357, 0.5504], ["O", 0.5883, 0.5616, 0.7323], ["Hf", 0.4486, 0.5117, 0.7801], ["O", 0.2956, 0.4484, 0.803], ["O", 0.7547, 0.9542, 0.9434], ["Mg", 0.836, 0.5716, 0.872], ["Hf", 0.2526, 0.6391, 0.6738], ["Mg", 0.7999, 0.1546, 0.7454], ["Hf", 0.8264, 0.1155, 0.8453], ["Mg", 0.2674, 0.2504, 0.955], ["O", 0.4038, 0.1335, 0.7452], ["O", 0.8285, 0.593, 0.7278], ["Mg", 0.9349, 0.9303, 0.7301], ["O", 0.1809, 0.2928, 0.7221], ["O", 0.5021, 0.7096, 0.5597], ["O", 0.6386, 0.1444, 0.9777], ["O", 0.2193, 0.0283, 0.5555], ["O", 0.7499, 0.5096, 0.553], ["Mg", 0.4271, 0.8172, 0.519], ["O", 0.7939, 0.2542, 0.595], ["Mg", 0.1101, 0.6205, 0.5422], ["O", 0.0184, 0.819, 0.9434], ["O", 0.7742, 0.7708, 0.5695], ["O", 0.1444, 0.6348, 0.9764], ["Mg", 0.3838, 0.5753, 0.581], ["Hf", 0.7923, 0.7897, 0.6324], ["Mg", 0.1881, 0.4632, 0.744], ["O", 0.0054, 0.9475, 0.4884], ["O", 0.4624, 0.9169, 0.6481], ["Mg", 0.5904, 0.622, 0.9177], ["O", 0.4327, 0.6285, 0.95], ["Mg", 0.3014, 0.0271, 0.9062], ["O", 0.3642, 0.8544, 0.9738], ["O", 0.639, 0.4007, 0.6468], ["O", 0.4369, 0.9246, 0.8024], ["O", 0.7146, 0.4965, 0.9367], ["Hf", 0.5187, 0.2794, 0.6128], ["O", 0.9024, 0.1477, 0.9086], ["O", 0.43, 0.3219, 0.6766], ["Hf", 0.8717, 0.3764, 0.5383], ["O", 0.4961, 0.7615, 0.8747], ["Hf", 0.6096, 0.9761, 0.6778], ["O", 0.0501, 0.9099, 0.6806], ["Hf", 0.0554, 0.2586, 0.8967], ["Mg", 0.5955, 0.3295, 0.8328], ["Mg", 0.9222, 0.9699, 0.9244], ["O", 0.1058, 0.6175, 0.7131], ["Hf", 0.8788, 0.8754, 0.5323], ["O", 0.9538, 0.7922, 0.7708], ["Hf", 0.3368, 0.7926, 0.8395], ["Mg", 0.7232, 0.4511, 0.7554], ["O", 0.7265, 0.717, 0.8753], ["O", 0.0045, 0.1859, 0.837], ["Mg", 0.1107, 0.0316, 0.8253], ["O", 0.2311, 0.0914, 0.6774], ["O", 0.7229, 0.3036, 0.7196], ["O", 0.4525, 0.2315, 0.8476], ["O", 0.2603, 0.4322, 0.9593]]}, "structure_after_r2scan": {"lattice_angstrom": [[11.106, 0.0, 0.0], [0.0, 11.106, 0.0], [0.0, 0.0, 31.329]], "sites_fractional": [["Si", 0.0321, 0.0154, 0.4445], ["Ge", 0.2393, 0.2333, 0.4481], ["Si", 0.0112, 0.5155, 0.4445], ["Ge", 0.2233, 0.7242, 0.445], ["Si", 0.5228, 0.0111, 0.4442], ["Ge", 0.7308, 0.241, 0.4418], ["Si", 0.5306, 0.5204, 0.4429], ["Ge", 0.7337, 0.7345, 0.4405], ["Si", 0.1239, 0.3761, 0.4029], ["Ge", 0.3826, 0.1242, 0.402], ["Si", 0.1206, 0.8712, 0.399], ["Ge", 0.3804, 0.6231, 0.4017], ["Si", 0.6251, 0.3818, 0.3971], ["Ge", 0.8834, 0.124, 0.4035], ["Si", 0.6215, 0.8758, 0.3983], ["Ge", 0.8813, 0.6246, 0.3984], ["Si", 0.0034, 0.2509, 0.3566], ["Ge", 0.2498, 0.9998, 0.356], ["Si", 0.0015, 0.7509, 0.3538], ["Ge", 0.2486, 0.4987, 0.3562], ["Si", 0.502, 0.2511, 0.3552], ["Ge", 0.7516, 0.0021, 0.3558], ["Si", 0.4992, 0.7505, 0.3549], ["Ge", 0.7517, 0.5013, 0.3533], ["Si", 0.1223, 0.125, 0.3102], ["Ge", 0.3778, 0.375, 0.3102], ["Si", 0.1223, 0.625, 0.3102], ["Ge", 0.3778, 0.875, 0.3102], ["Si", 0.6223, 0.125, 0.3102], ["Ge", 0.8778, 0.375, 0.3102], ["Si", 0.6223, 0.625, 0.3102], ["Ge", 0.8778, 0.875, 0.3102], ["Si", 0.0027, 0.0, 0.2659], ["Ge", 0.2472, 0.25, 0.2659], ["Si", 0.0027, 0.5, 0.2659], ["Ge", 0.2472, 0.75, 0.2659], ["Si", 0.5027, 0.0, 0.2659], ["Ge", 0.7472, 0.25, 0.2659], ["Si", 0.5027, 0.5, 0.2659], ["Ge", 0.7472, 0.75, 0.2659], ["Si", 0.1223, 0.375, 0.2216], ["Ge", 0.3778, 0.125, 0.2216], ["Si", 0.1223, 0.875, 0.2216], ["Ge", 0.3778, 0.625, 0.2216], ["Si", 0.6223, 0.375, 0.2216], ["Ge", 0.8778, 0.125, 0.2216], ["Si", 0.6223, 0.875, 0.2216], ["Ge", 0.8778, 0.625, 0.2216], ["Si", 0.0027, 0.25, 0.1772], ["Ge", 0.2472, 0.0, 0.1772], ["Si", 0.0027, 0.75, 0.1772], ["Ge", 0.2472, 0.5, 0.1772], ["Si", 0.5027, 0.25, 0.1772], ["Ge", 0.7472, 0.0, 0.1772], ["Si", 0.5027, 0.75, 0.1772], ["Ge", 0.7472, 0.5, 0.1772], ["Si", 0.1223, 0.125, 0.1329], ["Ge", 0.3778, 0.375, 0.1329], ["Si", 0.1223, 0.625, 0.1329], ["Ge", 0.3778, 0.875, 0.1329], ["Si", 0.6223, 0.125, 0.1329], ["Ge", 0.8778, 0.375, 0.1329], ["Si", 0.6223, 0.625, 0.1329], ["Ge", 0.8778, 0.875, 0.1329], ["Si", 0.002, 0.9986, 0.0869], ["Ge", 0.246, 0.248, 0.088], ["Si", 0.99, 0.5128, 0.089], ["Ge", 0.2495, 0.7459, 0.0887], ["Si", 0.5083, 0.9973, 0.0913], ["Ge", 0.7477, 0.2452, 0.0861], ["Si", 0.502, 0.5, 0.0876], ["Ge", 0.7435, 0.7543, 0.0841], ["Si", 0.0993, 0.3738, 0.0505], ["Ge", 0.3875, 0.1185, 0.0468], ["Si", 0.1225, 0.8681, 0.044], ["Ge", 0.3797, 0.6247, 0.0423], ["Si", 0.6134, 0.3689, 0.0421], ["Ge", 0.875, 0.1127, 0.0388], ["Si", 0.5937, 0.8632, 0.0421], ["Ge", 0.8799, 0.6356, 0.0339], ["Si", 0.9732, 0.2742, 0.002], ["Ge", 0.2763, 0.9701, 0.0052], ["Si", 0.0391, 0.7421, 0.9895], ["Ge", 0.2195, 0.5015, 0.0082], ["Si", 0.5154, 0.222, 0.9974], ["Ge", 0.7099, 0.0028, 0.9985], ["Si", 0.4481, 0.7393, 0.981], ["Ge", 0.7538, 0.4757, 0.9962], ["O", 0.2028, 0.9183, 0.8639], ["Hf", 0.2241, 0.2765, 0.6555], ["Mg", 0.5109, 0.7552, 0.6242], ["O", 0.0409, 0.7804, 0.5517], ["O", 0.6882, 0.7678, 0.7901], ["O", 0.953, 0.9972, 0.5884], ["Mg", 0.5127, 0.1721, 0.9008], ["Mg", 0.9198, 0.6139, 0.7801], ["O", 0.7158, 0.9691, 0.6306], ["O", 0.0341, 0.4789, 0.7847], ["O", 0.4324, 0.682, 0.7962], ["O", 0.1034, 0.3879, 0.8583], ["O", 0.9385, 0.6893, 0.8468], ["Mg", 0.2852, 0.9106, 0.6592], ["Mg", 0.0672, 0.1232, 0.5677], ["Mg", 0.3865, 0.8004, 0.7519], ["Mg", 0.0554, 0.804, 0.6155], ["Mg", 0.0094, 0.0726, 0.6545], ["Mg", 0.7716, 0.3068, 0.922], ["O", 0.2087, 0.665, 0.8778], ["O", 0.1848, 0.4556, 0.6475], ["O", 0.9465, 0.9398, 0.8628], ["O", 0.0876, 0.9839, 0.7562], ["O", 0.9384, 0.6823, 0.6378], ["Mg", 0.6954, 0.6732, 0.5358], ["Hf", 0.9325, 0.368, 0.8207], ["O", 0.8876, 0.39, 0.8836], ["Mg", 0.5827, 0.6732, 0.8324], ["Mg", 0.632, 0.5015, 0.5971], ["O", 0.5458, 0.4973, 0.8339], ["O", 0.6966, 0.9556, 0.8518], ["O", 0.7616, 0.0219, 0.5349], ["O", 0.3334, 0.5305, 0.7217], ["O", 0.0016, 0.2516, 0.534], ["Mg", 0.6415, 0.136, 0.5193], ["O", 0.6621, 0.7063, 0.656], ["O", 0.2177, 0.1447, 0.8038], ["Hf", 0.5218, 0.2257, 0.7207], ["O", 0.4774, 0.4287, 0.5791], ["Mg", 0.0667, 0.7863, 0.8806], ["O", 0.8042, 0.4956, 0.8105], ["Mg", 0.1521, 0.8932, 0.5235], ["Mg", 0.4807, 0.4899, 0.6818], ["O", 0.7905, 0.2495, 0.8024], ["Mg", 0.2586, 0.5857, 0.9288], ["Mg", 0.1328, 0.3684, 0.5329], ["O", 0.1074, 0.6147, 0.467], ["O", 0.936, 0.4515, 0.4814], ["Mg", 0.116, 0.7852, 0.7472], ["O", 0.2335, 0.0627, 0.9627], ["O", 0.2728, 0.2677, 0.5043], ["O", 0.249, 0.509, 0.5433], ["Mg", 0.9387, 0.5773, 0.6863], ["O", 0.7835, 0.7761, 0.4922], ["O", 0.8324, 0.0087, 0.7872], ["Mg", 0.7931, 0.0815, 0.5919], ["Mg", 0.1549, 0.5544, 0.8294], ["O", 0.0648, 0.2519, 0.9624], ["Mg", 0.3873, 0.0939, 0.8068], ["Mg", 0.0267, 0.4136, 0.6202], ["Mg", 0.2613, 0.2906, 0.8398], ["O", 0.441, 0.2499, 0.9538], ["Mg", 0.5948, 0.9281, 0.7808], ["O", 0.582, 0.1562, 0.6605], ["O", 0.2642, 0.797, 0.7089], ["Hf", 0.5978, 0.8779, 0.9026], ["Hf", 0.8411, 0.8367, 0.8211], ["O", 0.4735, 0.4419, 0.479], ["O", 0.2701, 0.7827, 0.4958], ["O", 0.6727, 0.2217, 0.8775], ["O", 0.1391, 0.1086, 0.4563], ["O", 0.3221, 0.2373, 0.6023], ["O", 0.2194, 0.7594, 0.6273], ["O", 0.2091, 0.1932, 0.8943], ["O", 0.7459, 0.2763, 0.4968], ["O", 0.4816, 0.9543, 0.4892], ["Mg", 0.3842, 0.3983, 0.5258], ["O", 0.7605, 0.8682, 0.7045], ["Hf", 0.7822, 0.2942, 0.6608], ["O", 0.6198, 0.6285, 0.4626], ["O", 0.9019, 0.4191, 0.663], ["O", 0.2004, 0.7268, 0.7974], ["O", 0.4133, 0.6116, 0.6427], ["O", 0.6187, 0.0728, 0.74], ["Hf", 0.672, 0.7103, 0.7236], ["O", 0.5774, 0.7713, 0.9571], ["O", 0.4701, 0.0024, 0.9045], ["O", 0.0078, 0.4728, 0.5628], ["Hf", 0.2015, 0.119, 0.7393], ["O", 0.5146, 0.1744, 0.5592], ["O", 0.0722, 0.2311, 0.6235], ["O", 0.8574, 0.3485, 0.9806], ["O", 0.5218, 0.341, 0.77], ["O", 0.5388, 0.8419, 0.7262], ["O", 0.6179, 0.1214, 0.4562], ["O", 0.8685, 0.1462, 0.6883], ["Mg", 0.3401, 0.1344, 0.5494], ["O", 0.5722, 0.5563, 0.733], ["Hf", 0.4332, 0.5067, 0.7804], ["O", 0.2777, 0.4427, 0.8019], ["O", 0.7412, 0.9484, 0.9451], ["Mg", 0.8183, 0.5702, 0.8712], ["Hf", 0.2423, 0.6337, 0.6746], ["Mg", 0.7823, 0.1539, 0.7473], ["Hf", 0.8086, 0.113, 0.8478], ["Mg", 0.2566, 0.2465, 0.9547], ["O", 0.3833, 0.1219, 0.7418], ["O", 0.8131, 0.5929, 0.7297], ["Mg", 0.9177, 0.9328, 0.7298], ["O", 0.1651, 0.286, 0.72], ["O", 0.5085, 0.7023, 0.5613], ["O", 0.6301, 0.1404, 0.9807], ["O", 0.2105, 0.0259, 0.555], ["O", 0.7452, 0.5103, 0.5524], ["Mg", 0.4358, 0.8056, 0.5167], ["O", 0.7903, 0.2612, 0.5947], ["Mg", 0.0968, 0.6149, 0.5385], ["O", 0.0066, 0.8147, 0.9452], ["O", 0.782, 0.7841, 0.5769], ["O", 0.1368, 0.6331, 0.9782], ["Mg", 0.3719, 0.5765, 0.5826], ["Hf", 0.8147, 0.8115, 0.6411], ["Mg", 0.1724, 0.4564, 0.7443], ["O", 0.0015, 0.9466, 0.4889], ["O", 0.4605, 0.9128, 0.647], ["Mg", 0.5822, 0.6139, 0.9219], ["O", 0.4174, 0.6239, 0.949], ["Mg", 0.2866, 0.0233, 0.9056], ["O", 0.3488, 0.8482, 0.9753], ["O", 0.6216, 0.3969, 0.6456], ["O", 0.4144, 0.9206, 0.8022], ["O", 0.6987, 0.4842, 0.9419], ["Hf", 0.4985, 0.2712, 0.6134], ["O", 0.8871, 0.1445, 0.91], ["O", 0.4105, 0.3148, 0.6761], ["Hf", 0.8621, 0.3718, 0.5374], ["O", 0.476, 0.7639, 0.8747], ["Hf", 0.603, 0.9745, 0.6793], ["O", 0.9764, 0.9014, 0.6677], ["Hf", 0.0403, 0.2555, 0.8972], ["Mg", 0.5794, 0.3212, 0.8319], ["Mg", 0.9082, 0.9652, 0.9257], ["O", 0.0953, 0.6132, 0.7135], ["Hf", 0.8762, 0.8866, 0.5363], ["O", 0.941, 0.7903, 0.7694], ["Hf", 0.319, 0.7883, 0.8403], ["Mg", 0.7094, 0.4518, 0.7555], ["O", 0.6992, 0.7007, 0.8808], ["O", 0.9865, 0.1831, 0.8378], ["Mg", 0.0902, 0.0274, 0.8234], ["O", 0.2027, 0.0764, 0.6743], ["O", 0.7039, 0.3031, 0.7203], ["O", 0.4342, 0.222, 0.8466], ["O", 0.2469, 0.4284, 0.9586]]}, "definitions": "The barrier for holes is the channel's valence edge less the insulator's, and that for electrons is the insulator's conduction edge less the channel's. By our own rule, the glass's valence edge passes over one filled level for every 20 anions, which in oxides usually puts it 0.2 to 0.7 eV under the highest, and with nitrogen can put it further. Its conduction edge passes over up to as many empty levels that are spread over fewer than ten atoms.", "run_times": ["r²SCAN and HSE06 on the channel's crystal in our DFT code (8 atoms): 40 s on 16 vCPUs (AMD EPYC).", "melt, quench and vibrations of the glass with PET-MAD, 6 runs (115 atoms): 2,476 to 5,601 s each on 4 vCPUs (AMD EPYC).", "r²SCAN relaxation of the glass in our DFT code, 6 runs (115 atoms): 113 to 581 s each on 16 vCPUs (AMD EPYC, Intel Xeon).", "levels of the glass in our DFT code, once with HSE06 and twice with dielectric-dependent PBE0, 6 runs (115 atoms): 352 to 670 s each on 16 vCPUs (AMD EPYC, Intel Xeon).", "melt and quench of the insulator on the channel with PET-MAD, 10 runs (242 atoms): 709 to 1,594 s each on 16 vCPUs (AMD EPYC, Intel Xeon).", "r²SCAN relaxation of the stack in our DFT code, 10 runs (242 atoms): 151 to 756 s each on 16 vCPUs (AMD EPYC, Intel Xeon)."]}